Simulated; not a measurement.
{"formula": "RbURuO6", "space_group": "Imma", "property": "effective masses", "method": {"name": "r²SCAN without spin–orbit coupling or phonons, as the bare bands' conductivity masses, averaged over each edge's carriers at 300 K", "program": "The DFT code and BoltzTraP2 26.3.1"}, "notes": ["A carrier's mass is the harmonic mean over directions.", "The distance to the next band is the least at one k-point, among the states within 0.1 eV of the edge.", "The moments are held in their order, which a real crystal may have lost at 300 K. Another order, even of nearly the same energy, can halve or double a heavy mass.", "In reality an actinide's 5f bands are much changed by spin–orbit coupling and by correlation, which are left out, so the figures for any edge that is made of them are only a rough guide.", "Coordinates of k are in the reciprocal axes of the conventional cell.", "The remaining notes are on the crystal's structure and ground state.", "The magnetic orders were compared without spin–orbit coupling, which is strong on Ru, and can change which is lowest.", "r²SCAN can choose the wrong magnetic order, or give one to a crystal that really has none."], "caution": "Some of these results are doubtful; see the notes after them.", "structure": {"cell": {"a": 7.229, "b": 7.818, "c": 10.518}, "sites": [["Rb", "4e", 0, 0.25, 0.5974], ["U", "4a", 0, 0, 0], ["Ru", "4c", 0.25, 0.25, 0.25], ["O", "4e", 0, 0.25, 0.2962], ["O", "4e", 0, 0.25, 0.9211], ["O", "16j", 0.2054, 0.0732, 0.1232]], "relaxed_in": "r²SCAN", "starting_structure": "a calculated one from the Alexandria database"}, "values": {"electron_mass_mₑ": 3.4, "electron_masses_by_direction_mₑ": {"along c": 2.7, "along a": 3.4, "along b": 4.3}, "electron_density_of_states_mass_mₑ": 5.5, "effective_density_of_conduction_states_at_300_K_per_cm3": 3.3e+20, "conduction_bottom_at": "zone-boundary point k = (0, 0, 1)", "distance_to_the_next_conduction_band_of_its_spin_eV": 0.09, "hole_mass_mₑ": 1.6, "hole_masses_by_direction_mₑ": {"along a": 0.65, "along c": 5.3, "along b": 8.2}, "hole_density_of_states_mass_mₑ": 4.2, "effective_density_of_valence_states_at_300_K_per_cm3": 2.2e+20, "valence_top_at": "near k = (0.4, 0, 0.03)", "distance_to_the_next_valence_band_of_its_spin_eV": 0.04}, "ground_state": {"method": "r²SCAN", "program": "dft", "energy_above_hull_meV_per_atom": 25, "magnetic_order": "antiferromagnetic"}, "notes_on_the_results": {"notes": ["The gap of these bands, 0.85 eV, is well under HSE06's, 2.04, so their edges may be other states than the real ones, or have other shapes.", "The remaining notes are on the crystal's structure and ground state.", "Without a U, the gap in r²SCAN of a compound with moments on an open d shell can be several times too narrow."], "on_the_method": {"known_error": "We have no test on magnets or on bands as narrow as its electrons', whose masses depend strongly on the functional, and whose real carriers often hop as small polarons."}}, "run_times": {"this_property": ["r²SCAN single point with band energies, 7 runs (18 atoms, 5×5×5 k-mesh, spin-polarised): from 24 s (bands at 1 k-point) to 59 s (bands at 320 k-points) on 16 vCPUs (Intel Xeon), summing to 4.8 min.", "BoltzTraP2, band interpolation and Boltzmann transport (18 atoms, 12 bands, 711 irreducible k-points): 29 s on 4 vCPUs (Intel Xeon).", "Together these used 80 vCPU-minutes."]}}